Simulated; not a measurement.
{"formula": "Co5Si2B", "space_group": "I4/mcm", "property": "electric field gradients and quadrupole couplings", "method": {"name": "r²SCAN", "program": "dft", "known_error": "In our tests on 74 crystals, none a known magnet or with a U, 83 quadrupole couplings lay typically 10% from the measured ones, but small ones can be far off, and in four salts with nearly degenerate d orbitals Fe's Mössbauer splittings were mostly 1.6 to 3 times too large."}, "notes": ["The gradients are for atoms at rest. Vzz is the tensor's principal value of largest size. A coupling is the size of eQVzz/h, for the isotope's tabulated quadrupole moment Q (Stone, IAEA, INDC(NDS)-0833, 2021). A site's number counts its element's sites in the structure's order.", "The gradients are those of the magnetic state, whose order, uneven filling of the orbitals or slight distortion can give a site a gradient or an asymmetry that the structure's symmetry forbids. Where it makes a site's atoms differ, the largest is given. An NQR line leaves out the hyperfine field of that order, which would split it.", "The remaining notes are on the crystal's structure and ground state.", "r²SCAN puts the magnetic metals Cr, Fe and Co too low in energy beside many of their compounds, so one that has been made can seem unstable, most of all where that element is among its competing phases.", "r²SCAN can give a metal moments that are too large, or that the real one lacks, and can choose the wrong order."], "caution": "Some of these results are doubtful; see the notes after them.", "structure": {"cell": {"a": 8.551, "c": 4.343}, "sites": [["Co", "4b", 0, 0.5, 0.25], ["Co", "16k", 0.0732, 0.2052, 0], ["Si", "8h", 0.1684, 0.6684, 0], ["B", "4a", 0, 0, 0.25]], "relaxed_in": "r²SCAN", "starting_structure": "a calculated one from the Open Quantum Materials Database"}, "values": {"sites": {"Co1": {"Vzz_1e21_V_per_m2": -7.78, "asymmetry": 0.0, "isotope": "59Co", "quadrupole_coupling_size_MHz": 79.0, "highest_NQR_line_MHz": 16.9}, "Co2": {"Vzz_1e21_V_per_m2": 1.92, "asymmetry": 0.32, "isotope": "59Co", "quadrupole_coupling_size_MHz": 19.5, "highest_NQR_line_MHz": 4.14}, "Si": {"Vzz_1e21_V_per_m2": 4.19, "asymmetry": 0.15}, "B": {"Vzz_1e21_V_per_m2": 0.76, "asymmetry": 0.0, "Vzz_axis": "along c (towards a neighbouring B)", "isotope": "11B", "quadrupole_coupling_size_MHz": 0.749, "highest_NQR_line_MHz": 0.374}}}, "ground_state": {"method": "r²SCAN", "program": "dft", "energy_above_hull_meV_per_atom": 27, "magnetic_order": "ferromagnetic"}, "notes_on_the_results": {"notes": ["By Löwdin's projections, B's p orbital along the axis of Vzz holds 0.80 electrons, and the two across it 0.99 each on average. These counts move charge from anions to cations, so they compare only between sites with like neighbours, and to about 0.03 electron. In our tests an imbalance of under 0.2 electron followed the gradient poorly.", "At Co1, Co2 and Si, a coarser mesh of k-points may change the gradient by up to a quarter, or by 0.04 × 10²¹ V/m² where it is small."]}, "run_times": {"this_property": ["r²SCAN single point with electric field gradients, 2 runs (16 atoms, spin-polarised): 41 s (648 k-points) and 55 s (1,215 k-points) on 16 vCPUs (AMD EPYC).", "r²SCAN single point (16 atoms, 648 k-points, spin-polarised): 43 s on 16 vCPUs (AMD EPYC).", "Together these used 37 vCPU-minutes."]}}